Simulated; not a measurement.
{"formula": "AgAlGeS4", "space_group": "I-4", "property": "Raman spectrum", "method": {"name": "harmonic modes at Γ, from force constants, Born charges and Raman tensors by perturbation theory in r²SCAN, with Placzek's formula for a powder's areas at 532 nm and 300 K, off resonance", "program": "The DFT code, with our own scripts for the modes, their symmetries and their areas", "known_error": "In our tests on 40 insulators, half of 110 measured Raman lines were met within 1.4%, and nine in ten within 7%; the line of largest area was the one that is measured strongest in 8 of 10 crystals (whose spectra we took from memory), and no efficiency was set against a measured one."}, "notes": ["Strongest means of largest area. Widths aren't calculated, and a narrow line may stand taller.", "Only a few kinds of bond are examined in naming a mode's motion, so it may also stretch others.", "Stability away from Γ wasn't calculated.", "The remaining notes are on the crystal's structure and ground state.", "r²SCAN puts Cu's and Ag's filled d levels too high, so such a compound's gap is typically 0.6 to 1.1 eV too narrow, and can close."], "caution": "Some of these results are doubtful; see the notes after them.", "structure": {"cell": {"a": 5.74, "c": 9.655}, "sites": [["Ag", "2a", 0, 0, 0], ["Al", "2b", 0, 0, 0.5], ["Ge", "2c", 0, 0.5, 0.25], ["S", "8g", 0.2149, 0.2435, 0.3668]], "relaxed_in": "r²SCAN", "starting_structure": "a calculated one from the Alexandria database"}, "values": {"lines_allowed_by_symmetry": 13, "strongest_line_cm-1": 294, "strongest_line_percent_of_area": 34, "strongest_line_efficiency_1e-9_per_cm_per_sr": 1100, "total_efficiency_1e-9_per_cm_per_sr": 3100, "lines": [{"frequency_cm-1": 60, "symmetry": "E", "area_percent_of_strongest": 40, "kinetic_energy_and_motion": "Ag 51%, S 33%"}, {"frequency_cm-1": 76, "symmetry": "B", "area_percent_of_strongest": 2, "kinetic_energy_and_motion": "Ag 64%, S 15%"}, {"frequency_cm-1": 161, "symmetry": "E", "area_percent_of_strongest": 9, "kinetic_energy_and_motion": "S 62%, Al 18%"}, {"frequency_cm-1": 177, "symmetry": "B", "area_percent_of_strongest": 12, "kinetic_energy_and_motion": "S 63%, Ge 36%"}, {"frequency_cm-1": 195, "symmetry": "A", "area_percent_of_strongest": 16, "kinetic_energy_and_motion": "S 100%"}, {"frequency_cm-1": 211, "symmetry": "E", "area_percent_of_strongest": 35, "kinetic_energy_and_motion": "S 60%, Ge 19%"}, {"frequency_cm-1": 249, "symmetry": "B", "area_percent_of_strongest": 14, "kinetic_energy_and_motion": "S 61%, Al 29%"}, {"frequency_cm-1": 294, "symmetry": "A", "area_percent_of_strongest": 100, "kinetic_energy_and_motion": "S 100%"}, {"frequency_cm-1": 358, "symmetry": "B", "area_percent_of_strongest": 1, "kinetic_energy_and_motion": "S 73%, Ge 25%; stretches Ge–S"}, {"frequency_cm-1": 378, "symmetry": "A", "area_percent_of_strongest": 48, "kinetic_energy_and_motion": "S 100%; stretches Ge–S"}, {"frequency_cm-1": 389, "symmetry": "E", "area_percent_of_strongest": 5, "kinetic_energy_and_motion": "S 64%, Ge 32%; stretches Ge–S"}, {"frequency_cm-1": 428, "symmetry": "B", "area_percent_of_strongest": 4, "kinetic_energy_and_motion": "Al 50%, S 50%; stretches Al–S"}, {"frequency_cm-1": 431, "symmetry": "E", "area_percent_of_strongest": 5, "kinetic_energy_and_motion": "Al 56%, S 44%; stretches Al–S"}], "optical_modes_by_where_symmetry_allows_them": {"Raman": "3A", "Raman and infrared": "5B + 5E"}, "mean_electronic_permittivity": 5.28}, "ground_state": {"method": "r²SCAN", "program": "dft", "energy_above_hull_meV_per_atom": 8, "magnetic_order": "none"}, "notes_on_the_results": {"notes": ["In the vibration at 294 cm⁻¹, with the largest move of an atom taken as 0.1 Å, the first-order changes of length include +0.04 Å for Ge–S (2.23 Å long), +0.06 Å for Al–S (2.26 Å long) and −0.08 Å for Ag–S (2.55 Å long).", "With a least direct gap of only 2.77 eV in r²SCAN, the Raman strengths are rough, and in our test a gap of 1.2 eV gave ZnO the wrong strongest line. They grow fast as a gap narrows, so any error in the gap shows in them, and a laser of 2.33 eV that is near the real gap, or above it, gives other strengths, by resonance.", "Polar modes are given at their transverse frequencies, with only the Raman area that is scattered within about 15 cm⁻¹ of those. Their longitudinal and oblique waves scatter at other frequencies, up to 471 cm⁻¹, and are left out of the lines, the total and the shares."]}, "run_times": {"this_property": ["r²SCAN DFPT Γ-point phonons, permittivity and Born charges with their ground state (7 atoms, 5×5×5 k-mesh, further k-points of its own for the field's response): 29 s on 16 vCPUs (Intel Xeon).", "r²SCAN DFPT Raman tensors and χ⁽²⁾ with their ground state (7 atoms, 4×4×4 k-mesh, 6×6×6 k-mesh for the density and further k-points of its own for the field's response): 67 s on 16 vCPUs (Intel Xeon).", "Together these used 26 vCPU-minutes."]}}